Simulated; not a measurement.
{"formula": "As2TeSe6", "space_group": "C2/m", "property": "lattice thermal conductivity", "of": {"temperature_K": 300}, "method": {"name": "the phonons' Boltzmann equation with three-phonon, four-phonon and isotope scattering but none by electrons, and wave-like tunnelling between branches, on forces from r²SCAN+rVV10", "program": "The DFT code, phono3py 4.13 and FourPhonon 1.3, with our own scripts for the force constants", "known_error": "In our test on six metals, against the lattice's part in published calculations that have the electrons' scattering, three came within 15% and three were about 2 to 4 times too high, and four carbides and nitrides that we checked for their high values were 4 to 9 times too high."}, "notes": ["The crystal is taken as perfectly ordered, and any mixing of its elements on one kind of site, as in a solid solution, would usually lower the conductivity, and greatly if their masses differ widely.", "The conductivity is a mean over directions, for the perfect lattice as it is at 0 K, whether or not that survives to this temperature.", "The force constants were fitted to the forces in 158 randomly displaced supercells, without the long-range forces of Born charges, which need a gap.", "Across weak bonds the value is the least sure: in three layered crystals, other random supercells moved it by 11 to 24%, and the ratio of the best direction to the worst by up to 37%.", "The strongest bonds set the cubic forces' share, which says little of a loosely held atom.", "The carriers' medians are weighted by the heat that each mode carries, and that of the free path needn't be the product of the other two. These medians follow whichever modes still carry the heat, so more scattering can raise them.", "The carriers' speed along a direction is only its part that way, and the figures that name no direction are of the mean.", "Branches are counted from the lowest at each wavevector.", "The phonons' mesh has 918 wavevectors, and a listed mode's share of the heat is that of all its equivalent wavevectors together. The modes nearest Γ also stand for the longer waves that the mesh misses, so their shares, and those of the lowest frequencies, depend on the mesh.", "Tunnelling between branches is in the conductivity, and is left out of the shares of the heat and of the medians.", "An element's sites are numbered in the order in which the structure lists them.", "The heat capacity and the diffusivity too are the vibrations' alone.", "The supercells' electrons are smeared by 0.2 eV, which weakens any anomaly that comes from the Fermi surface.", "Wavevectors q are in the reciprocal axes of the conventional cell.", "The values leave out spin–orbit coupling."], "caution": "Some of these results are doubtful; see the notes after them.", "values": {"conductivity_W_per_m_K": 2.5, "conductivity_by_axis_W_per_m_K": {"a": 1.9, "b": 3.5, "c": 1.6}, "principal_conductivities_W_per_m_K": [0.94, 3.0, 3.5], "isotopically_pure_conductivity_W_per_m_K": 2.5, "conductivity_in_100_nm_grains_W_per_m_K": 1.9, "conductivity_by_axis_within_one_100_nm_grain_W_per_m_K": {"a": 1.3, "b": 2.8, "c": 1.1}, "frequency_below_which_heat_is_carried_in_100_nm_grains_cm-1": {"50%": 43, "90%": 115}, "percent_of_heat_by_the_lowest_three_branches_in_100_nm_grains": 65, "lattice_thermal_diffusivity_mm2_per_s": 1.5, "isochoric_heat_capacity_MJ_per_m3_K": 1.65, "heat_carriers": {"median_free_path_nm": 23, "median_speed_km_per_s": 1.9, "median_lifetime_ps": 11, "percent_of_heat_capacity_that_carries_half_the_heat": 1.8}, "heat_carriers_along_the_best_direction": {"median_speed_km_per_s": 1.6, "median_lifetime_ps": 8.9, "percent_of_heat_capacity_that_carries_half_the_heat": 1.6}, "heat_carriers_along_the_worst_direction": {"median_speed_km_per_s": 1.1, "median_lifetime_ps": 29, "percent_of_heat_capacity_that_carries_half_the_heat": 0.19}, "frequency_below_which_heat_is_carried_cm-1": {"50%": 36, "90%": 86}, "percent_of_heat_by_frequency_cm-1": {"0 to 20": 21, "20 to 40": 35, "40 to 60": 25, "60 to 80": 8, "80 to 100": 2, "100 to 120": 2, "120 to 140": 3, "over 140": 4}, "percent_of_heat_by_branch": {"1": 23, "2": 28, "3": 21, "4": 8, "5": 5, "6": 2, "7 to 27": 12}, "modes_that_carry_the_most_heat": [{"branch": 3, "at": "q = (0, 0, 1/9)", "equivalent_wavevectors": 2, "frequency_cm-1": 17, "speed_km_per_s": 3.7, "lifetime_ps": 46, "percent_of_heat": 1.7}, {"branch": 3, "at": "q = (1/3, 1/17, −1/9)", "equivalent_wavevectors": 4, "frequency_cm-1": 28, "speed_km_per_s": 3.3, "lifetime_ps": 23, "percent_of_heat": 1.5}, {"branch": 2, "at": "q = (0, 1/17, 0)", "equivalent_wavevectors": 2, "frequency_cm-1": 12, "speed_km_per_s": 2.3, "lifetime_ps": 85, "percent_of_heat": 1.4}, {"branch": 1, "at": "q = (0, 0, 1/9)", "equivalent_wavevectors": 2, "frequency_cm-1": 7, "speed_km_per_s": 1.9, "lifetime_ps": 130, "percent_of_heat": 1.2}, {"branch": 2, "at": "q = (0, 1/17, 1/9)", "equivalent_wavevectors": 4, "frequency_cm-1": 16, "speed_km_per_s": 2.2, "lifetime_ps": 50, "percent_of_heat": 1.2}, {"branch": 3, "at": "q = (1/3, 1/17, 0)", "equivalent_wavevectors": 4, "frequency_cm-1": 32, "speed_km_per_s": 3.5, "lifetime_ps": 15, "percent_of_heat": 1.2}, {"branch": 3, "at": "q = (0, 1/17, 1/9)", "equivalent_wavevectors": 4, "frequency_cm-1": 25, "speed_km_per_s": 3.6, "lifetime_ps": 17, "percent_of_heat": 1.1}, {"branch": 1, "at": "q = (1/3, 0, 0)", "equivalent_wavevectors": 2, "frequency_cm-1": 13, "speed_km_per_s": 1.9, "lifetime_ps": 72, "percent_of_heat": 1.0}], "heat_capacity_weighted_anharmonic_linewidth_percent_of_frequency": 4.5, "cubic_forces_at_classical_thermal_displacements_percent_of_harmonic": 18, "four_phonon_percent_of_heat_carrying_phonons_scattering": 6, "tunnelling_percent_of_conductivity": 9}, "structure": {"cell": {"a": 16.197, "b": 3.712, "c": 7.489, "beta": 103.82}, "sites": [["As", "4i", 0.3286, 0, 0.6611], ["Te", "2a", 0, 0, 0], ["Se", "4i", 0.1662, 0, 0.5869], ["Se", "4i", 0.1763, 0, 0.0881], ["Se", "4i", 0.4977, 0, 0.2709]], "relaxed_in": "r²SCAN+rVV10", "starting_structure": "a calculated one from the Alexandria database"}, "ground_state": {"method": "r²SCAN+rVV10", "program": "dft", "energy_above_hull_meV_per_atom": 80, "magnetic_order": "none"}, "notes_on_the_results": {"notes": ["The direction of the lowest principal value lies 33° from c.", "In r²SCAN+rVV10 the crystal has no gap, or one of under 0.1 eV. Heat that electrons carry, which is most of a good metal's, is left out, and so is their scattering of phonons. In our test, InAs, InSb and black phosphorus, whose calculated gaps are under 0.1 eV, came within 13% of their measured conductivities. Cu, TiC and θ-TaN came within 15% of the lattice's part in published calculations that have that scattering, but W was 4 times as high. Al was about 2 to 3.5 times as high as published even without it. TiN, HfN, TaC and NbC, which were checked for their high values, were 4 to 9 times as high as published lattice parts.", "The conductivity would be 7% higher without four-phonon scattering, and 1% lower in the relaxation-time approximation.", "Our own correction for the longest sound waves, which phono3py's mesh samples poorly, gives 9% of the conductivity.", "The grains' walls are taken to scatter every phonon. The conductivity in grains includes 0.22 W/(m K) of tunnelling, which was calculated again with the walls' scattering added to the modes' widths. The values by axis within one grain include tunnelling.", "Tunnelling isn't calculated again for the mean values without four-phonon scattering and with one isotope of each element, but is held at 0.22 W/(m K).", "By the fitted force constants, the lowest optical mode at Γ is 53 cm⁻¹, with 58% of its kinetic energy on Se (28% on Se3 and 15% on Se2), 29% on Te and 12% on As; and the lowest mode of the waves that double the cell, at q = (1, 0, 1/2), is 22 cm⁻¹, with 60% of its kinetic energy on Se (21% on Se2 and 20% on Se1), 22% on As and 18% on Te. Under 40 cm⁻¹ the fit can be off by tens of cm⁻¹, and can hide a weak instability. A mode can be low because its atoms are heavy, so these shares needn't show which atom is held most loosely.", "At 300 K its phonons are strongly damped. Heat then also shifts their frequencies, which is left out, and can change the value by a third or more.", "A separate calculation of its harmonic spectrum, by frozen waves, found no imaginary mode at its own wavevectors."]}, "run_times": {"this_property": ["Drawing of randomly displaced supercells: 2 s on 4 vCPUs (AMD EPYC).", "r²SCAN+rVV10 single point, 162 runs: from 17 s (27 atoms, 3×3×3 k-mesh) to 96 s (45 atoms, 48 k-points) on 16 vCPUs, summing to 95 min.", "phono3py and FourPhonon, phonon Boltzmann transport with three-phonon scattering and randomly sampled four-phonon processes, after a fit of force constants to given forces (9 atoms, 918 three-phonon q-points): 4.3 min on 16 vCPUs (Intel Xeon).", "Together these used 26 vCPU-hours."]}}